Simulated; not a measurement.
{"formula": "Ca3AgAl3Sn2", "space_group": "P-62m", "property": "optical response and colour of a metal", "method": {"name": "r²SCAN", "program": "dft", "known_error": "In our tests on 21 metals, its reflectance near 633 nm missed the measured one by 4 percentage points in the median, but by 19 to 28 in copper, TiN and AuAl₂, and in an earlier test by 38 in VN."}, "notes": ["The spectrum is that of independent particles, without local fields or spin–orbit coupling. The free electrons' damping isn't calculated, but taken as 0.1 eV. The transitions between bands are smeared by 0.1 eV, and their lifetimes, which would smooth peaks and dips, are left out.", "A reflectance is a flat surface's at normal incidence, and the colour is that of its mirror reflection in daylight. They and ε are means over polarisations. The film is free-standing and has that mean ε, and the sunlight is AM1.5G. The sphere is far smaller than the wavelength, and a value for a range is a mean over photon energy.", "The lowest plasmon is taken as the first energy at which ε₁ rises through zero with an ε₂ under 2, or under 5 if that zero is sharp. The strongest peak of energy loss can lie far higher. Over 8 eV ε₁ often grazes zero, so the plasmon can be many eV wide, and another zero could have counted. Its energy hasn't been tested against measurement."], "structure": {"cell": {"a": 7.287, "c": 4.575}, "sites": [["Ca", "3f", 0.4179, 0, 0], ["Ag", "1a", 0, 0, 0], ["Al", "3g", 0.7736, 0, 0.5], ["Sn", "2d", "1/3", "2/3", 0.5]], "relaxed_in": "r²SCAN", "starting_structure": "a calculated one from the Alexandria database"}, "values": {"unscreened_plasma_energy_of_free_electrons_eV": 2.92, "least_unscreened_plasma_energy_over_polarisations_eV": 2.85, "polarisation_of_plasmon_and_onset": "none, as they are those of the mean ε", "lowest_plasmon_eV": 13.1, "interband_onset_eV": null, "reflectance_percent": {"450 nm": 56, "550 nm": 58, "633 nm": 61, "650 nm": 60}, "permittivity_at_633_nm": {"ε1": -1.6, "ε2": 31}, "interband_ε2": {"0.5 eV": 8.6, "0.75 eV": 14, "1 eV": 52, "1.25 eV": 41, "1.5 eV": 28, "2 eV": 29, "3 eV": 14, "5 eV": 4.9}, "plasmonic_quality_−ε1/ε2_at_633_nm": 0.05, "colour_CIELAB": {"L*": 81, "a*": 2, "b*": 3, "C*": 3}, "sunlight_absorbed_by_an_opaque_piece_percent": 42, "daylight_through_a_10_nm_film_percent": 20, "width_of_hyperbolic_range_eV": 0.0, "absorption_of_a_small_sphere_in_water_um2_per_um3": {"400 to 700 nm": 14, "700 to 1350 nm": 4.1}, "mean_interband_ε2_from_800_to_2500_nm": 30}, "ground_state": {"method": "r²SCAN", "program": "dft", "energy_above_hull_meV_per_atom": 12, "magnetic_order": "none"}, "notes_on_the_results": {"notes": ["The mean ε₁ first rises through zero at 0.46 eV, but with an ε₂ of 17 that is too damped to count as a plasmon. The lowest zero that is sharp, or has little loss, is the plasmon at 13.10 eV.", "Up to 8 eV, the mean ε₂ of the transitions between bands has a local peak of 50 at 1.0 eV. It is already over 1 at 0.3 eV, the lowest energy that is looked at, so no onset is given. A clear window, in which it stays under 1 just above the plasmon, is looked for only where the plasmon lies under 5 eV.", "At 633 nm, by axis, ε is −2.9 + 31i across c and 1.0 + 30i along c. Depending on the polarisation, it reflects 62% across c and 60% along c, a contrast of 2 points.", "The absorption of a small sphere of it in water has no strong, clear peak between 0.5 and 5 eV, but rises to 120 μm² per μm³ by 5 eV. The sphere's plasmon needs ε₁ near −3.5 and a small ε₂.", "From 2.88 eV to 4.24 eV, ε₁ is negative for one polarisation and positive for another, and that is the widest of several such stretches. But to count as hyperbolic it has to be larger in size than ε₂ in both, and no such range is 0.05 eV wide. Within that stretch it comes nearest at 3.36 eV, where ε is −10 + 11i across c and 3.8 + 8.3i along c."]}, "run_times": {"this_property": ["r²SCAN single point with independent-particle optics (9 atoms, 360 k-points, 119 bands, k·p interpolation between the k-points): 78 s on 4 vCPUs (AMD EPYC)."]}}